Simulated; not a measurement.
{"formula": "Na3Eu(CO3)3", "space_group": "Ama2", "property": "effective masses", "method": {"name": "r²SCAN without spin–orbit coupling or phonons, as the bare bands' conductivity masses, averaged over each edge's carriers at 300 K", "program": "The DFT code and BoltzTraP2 26.3.1", "known_error": "We have no test on magnets or on bands as narrow as its electrons' and holes', whose masses depend strongly on the functional, and whose real carriers often hop as small polarons."}, "notes": ["A carrier's mass is the harmonic mean over directions.", "The distance to the next band is the least at one k-point, among the states within 0.1 eV of the edge.", "The masses are averaged over magnetic domains.", "A density-of-states mass is that of one band with both spins which would hold as many carriers.", "Spin–orbit coupling on its heavy atoms can change the masses markedly.", "The moments are held in their order, which a real crystal may have lost at 300 K. Another order, even of nearly the same energy, can halve or double a heavy mass.", "The calculated cell is nearly 2 copies of a smaller one. That folds the bands, so the next band can be the same one, brought from another wavevector.", "The remaining notes are on the crystal's structure and ground state.", "r²SCAN puts Eu's filled 4f levels too high, which narrows the gap of a compound of divalent Eu or closes it, and its volume can be 5% too small. It also binds trivalent Eu too weakly, by about 0.6 eV for each Eu atom beyond its usual error, in our test against measurement.", "Beside the open 4f shell of trivalent Ce, Eu or Yb, the gap in r²SCAN usually opens at the 4f levels, and was 4 to 8 times too narrow in our tests on five oxides.", "r²SCAN can choose the wrong magnetic order, or give one to a crystal that really has none."], "caution": "Some of these results are doubtful; see the notes after them.", "structure": {"cell": {"a": 9.941, "b": 11.006, "c": 7.144}, "sites": [["Na", "4a", 0, 0, 0], ["Na", "4b", 0.25, 0.0164, 0.3189], ["Na", "4b", 0.25, 0.2936, 0.4327], ["Eu", "4b", 0.25, 0.2266, 0.9293], ["C", "4b", 0.25, 0.0105, 0.703], ["C", "8c", 0.0011, 0.2976, 0.7582], ["O", "4b", 0.25, 0.0076, 0.8858], ["O", "4b", 0.25, 0.1146, 0.6231], ["O", "4b", 0.25, 0.4118, 0.1094], ["O", "8c", 0.0098, 0.1984, 0.8507], ["O", "8c", 0.1101, 0.3584, 0.7273], ["O", "8c", 0.1127, 0.1624, 0.2011]], "relaxed_in": "r²SCAN", "starting_structure": "a measured one from the Crystallography Open Database"}, "values": {"electron_mass_mₑ": 24, "electron_masses_by_direction_mₑ": {"along b": 19, "along a": 20, "along c": 42}, "electron_density_of_states_mass_mₑ": 7.8, "effective_density_of_conduction_states_at_300_K_per_cm3": 5.4e+20, "distance_to_the_next_conduction_band_of_its_spin_eV": 0.0, "distance_to_the_conduction_bottom_of_the_other_spin_eV": 3.99, "hole_mass_mₑ": 7.6, "hole_masses_by_direction_mₑ": {"along b": 6.2, "along a": 6.3, "along c": 13}, "hole_density_of_states_mass_mₑ": 3.7, "effective_density_of_valence_states_at_300_K_per_cm3": 1.8e+20, "distance_to_the_next_valence_band_of_its_spin_eV": 0.03, "distance_to_the_valence_top_of_the_other_spin_eV": 0.36}, "ground_state": {"method": "r²SCAN", "program": "dft", "energy_above_hull_meV_per_atom": 0, "magnetic_order": "ferromagnetic", "kind_of_order_is_decided_in_this_method": false}, "notes_on_the_results": {"notes": ["The gap of these bands, 0.39 eV, is well under HSE06's, 2.78, so their edges may be other states than the real ones, or have other shapes.", "The remaining notes are on the crystal's structure and ground state.", "Its Eu has a moment of about 6 μB, which marks it as trivalent, or nearly so. The real trivalent ion has no moment in its ground state, since its orbital moment, which is left out here, cancels its spin. r²SCAN also puts its one empty majority-spin 4f level at or just above the Fermi level, which closes any real gap or makes it far too narrow.", "The magnetic order is undecided, since the lowest states are too close to rank with confidence.", "The gap depends on the order: in r²SCAN and on the same k-points, another state, with opposed spins and no net moment, has a gap that is 0.06 eV wider.", "A distortion to a lower symmetry shifts atoms by up to 0.04 Å, which is averaged out in the structure that is given."]}, "run_times": {"this_property": ["r²SCAN single point with band energies, 4 runs (32 atoms, 96 k-points, spin-polarised): from 70 s (bands at 43 k-points) to 3.4 min (bands at 320 k-points) on 16 vCPUs (AMD EPYC), summing to 9.8 min.", "BoltzTraP2, band interpolation and Boltzmann transport (32 atoms, 8 bands, 213 irreducible k-points): 4 s on 4 vCPUs (AMD EPYC).", "Together these used 2.6 vCPU-hours."]}}